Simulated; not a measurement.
{"formula": "Bi2AlSe2BrCl4", "space_group": "P-1", "property": "surface energy and band edges", "of": {"face": "(0 1 0)", "termination": "half a plane of Br, with Cl at 0.57 Å beneath it as cut"}, "method": {"name": "r²SCAN+rVV10 on a slab, with HSE06 for the band edges that are marked so", "program": "dft", "known_error": "In our tests on ten faces, ionisation energies were on average 0.4 eV off in HSE06 and 0.8 in r²SCAN, and up to 1.1 and 1.7 too low (MgO), and seven faces' affinities 0.3 and 0.4 eV off on average, and up to 0.9 and 1.2; the surface energy is untested."}, "notes": ["Layers, chains or molecules can stay where the learned potential left them, with forces under the limit, so the outer atoms' moves are unsure.", "The cut leaves half of one plane on each side, and a face that ends in a whole plane can have very different values.", "The cut breaks 2.7 Bi–Br (3.17 to 3.21 Å), 2.7 Bi–Cl (3.14 Å) and 2.7 Bi–Se (2.79 Å) bonds per nm², for the two new faces together.", "The slab is bare and stoichiometric. A learned potential (PET-OMat) chose its cut and starting positions, from which r²SCAN+rVV10 relaxed it, with its middle held. A reconstruction may have been missed.", "The remaining notes are on the crystal's structure and ground state.", "Without spin–orbit coupling, the gap in r²SCAN+rVV10 of a compound of Pb, Bi or Po can be far wider than the real one, as it is in PbTe and Bi₂Te₃.", "With spin–orbit coupling a gap in r²SCAN+rVV10 is usually too narrow, so it needn't be nearer the real one than the gap without."], "structure": {"cell": {"a": 6.827, "b": 8.217, "c": 11.319, "alpha": 68.86, "beta": 73.73, "gamma": 72.49}, "sites": [["Bi", "2i", 0.2786, 0.1208, 0.1235], ["Bi", "2i", 0.2788, 0.6133, 0.1309], ["Al", "2i", 0.1646, 0.2285, 0.4624], ["Se", "2i", 0.4316, 0.7103, 0.8652], ["Se", "2i", 0.4392, 0.2104, 0.8562], ["Br", "1a", 0, 0, 0], ["Br", "1c", 0, 0.5, 0], ["Cl", "2i", 0.051, 0.1534, 0.6668], ["Cl", "2i", 0.0604, 0.6487, 0.6618], ["Cl", "2i", 0.3353, 0.9888, 0.4095], ["Cl", "2i", 0.3493, 0.4229, 0.4154]], "relaxed_in": "r²SCAN+rVV10", "starting_structure": "a measured one from the Crystallography Open Database", "slab": {"atoms": 120, "thickness_A": 22.4, "surface_cell": {"a": 11.32, "b": 13.65, "gamma": 73.7}}}, "values": {"surface_energy_J_per_m2": 0.37, "ionisation_energy_eV": 6.43, "electron_affinity_eV": 4.97, "ionisation_energy_hse06_eV": 6.7, "electron_affinity_hse06_eV": 4.88, "gap_at_face_eV": 1.47, "tensile_surface_stress_averaged_over_directions_N_per_m": 0.0, "outer_atoms_move_out_from_slab_middle_A": {"Br": 0.07}}, "ground_state": {"method": "r²SCAN+rVV10", "program": "dft", "energy_above_hull_meV_per_atom": 0, "magnetic_order": "none"}, "notes_on_the_results": {"notes": ["The values leave out spin–orbit coupling, which takes the crystal's gap from 1.47 to 0.80 eV, and can move both band edges.", "Another cut of this face gives 0.34 J/m²."]}, "run_times": {"this_property": ["The learned potential PET-OMat, first guess at the structure, which DFT may not use (20 atoms): 10 s on 4 vCPUs (Intel Xeon).", "The learned potential PET-OMat, screening and relaxations of candidate slabs, 3 runs (at most 128 atoms): from 2.2 min (1 face) to 8.5 min (16 faces) on 16 vCPUs, summing to 14 min.", "r²SCAN+rVV10 relaxation in a fixed cell, 2 runs (cell with vacuum): 4 s (20 atoms, 6 k-points, 9 steps) and 6 s (80 atoms, 2 k-points, 6 steps) on one H100 GPU.", "r²SCAN+rVV10 single point, 3 runs: from 16 s (20 atoms, 3×3×3 k-mesh) to 44 s (40 atoms, 20 k-points) on 4 vCPUs (Intel Xeon), summing to 88 s.", "r²SCAN+rVV10 single point (80 atoms, 4 k-points, cell with vacuum): 5 s on one H100 GPU.", "r²SCAN+rVV10 relaxation in a fixed cell, 8 runs (cell with vacuum): from 35 s (40 atoms, 6 k-points, 8 steps) to 3.1 min (120 atoms, 3 k-points, 8 steps) on 16 vCPUs (AMD EPYC), summing to 18 min.", "r²SCAN+rVV10 single point, 15 runs: from 15 s (40 atoms, 16 k-points) to 2.8 min (120 atoms, 8 k-points, cell with vacuum) on 16 vCPUs (AMD EPYC), summing to 16 min.", "r²SCAN+rVV10 single point (20 atoms, 4 k-points, cell with vacuum): 21 s on 4 vCPUs (AMD EPYC).", "r²SCAN+rVV10 single point with band energies, 7 runs: from 7 s (20 atoms, 18 k-points, bands at 1 k-point) to 7.6 min (120 atoms, 4 k-points, bands at 14 k-points, cell with vacuum) on 16 vCPUs (AMD EPYC), summing to 22 min.", "HSE06 single point with band energies (20 atoms, 30 k-points, bands at 2 k-points): 30 s on 32 vCPUs (AMD EPYC).", "HSE06 single point, 5 runs (cell with vacuum): from 37 s (20 atoms, 4 k-points) to 3.9 min (80 atoms, 2 k-points) on 16 vCPUs (AMD EPYC), summing to 14 min.", "Together these used 23 vCPU-hours and 15 s of an H100.", "These runs were for 5 cuts of its faces together."]}}